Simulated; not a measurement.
{"material": "amorphous SiO₂/largely crystalline HfO₂ with an oxide layer of 50% Na and 50% Nb", "family": "dipole layers between amorphous silica and largely crystalline hafnia", "design": {"dopant": "Na", "codopant": "Nb", "share": 50}, "added_cations_1e14_per_cm2": {"Na": 3.63, "Nb": 3.63}, "method": "Learned potentials made this structure. NEP89 quenched the two films, and PET-MAD relaxed them, and then, with every mass set to 25 u, melted the middle of the stack at 5000 K, held it at 3200 K for 4.5 ps, cooled it to 1400 K in 9 ps and then to 100 K, and relaxed it. r²SCAN at 500 eV (PAW, Γ point, dipole correction) then relaxed it for up to 12 steps, towards 0.12 eV/Å. Atoms tagged 0 stayed where the potentials put them, and those tagged 2 moved as one body. The undoped stacks' and crystalline oxides' values were calculated beforehand in the DFT code, with the same PAW files. A threshold shift is the vacuum step of a blank, which is the same stack with a layer of HfO₂, less this stack's.", "check_against_measurements": "This method missed its check: for six elements, differences between mean shifts were 0.32 V off, where 0.25 was allowed and predicting no change gives 0.44. That supports a large change's direction, and not its size. The other quantities are unchecked. No measured shift was compared for Na. No measured shift was compared for Nb.", "limits": "There is no silicon channel, gate metal or fixed charge, and the layer was put at the interface by hand. The potentials have no explicit long-range electrostatics. PET-MAD's energies favour large dipoles more than r²SCAN's do, so it probably exaggerates differences between layers. The slab's free faces can set its gap. The melt's height is fixed by an assumed volume for each oxide, which the added thickness mostly repeats.", "note": "This is one small glass. Its step scatters from glass to glass by 0.6 to 1.2 V, depending on the layer, so only the mean of many is a prediction. A state's shares are as the DFT code divides it among the atoms, and another division would give other shares.", "zero_of_the_shifts": "The blank only adds HfO₂ to HfO₂, which should shift nothing, yet its vacuum step lies 0.26 ± 0.05 V from that of the stack with no layer, for an unknown cause. So the zero of these shifts is unsure by about that much, and those from the blank were mostly more negative than the measured ones.", "threshold_shift_of_all_cells_V": {"mean": -1.181, "standard_error": 0.086, "cells": 126, "mean_from_the_stack_with_no_layer": -0.92}, "r2SCAN": {"vacuum_step_hafnia_less_silica_eV": -0.929, "slab_gap_eV": 2.741, "highest_filled_state_shares": {"Si": 0.05, "O": 0.93, "Hf": 0.0, "Na": 0.02, "Nb": 0.0}, "lowest_empty_state_shares": {"Si": 0.02, "O": 0.31, "Hf": 0.04, "Na": 0.0, "Nb": 0.63}, "threshold_shift_V": -0.319, "largest_force_left_eV_per_angstrom": 0.151, "dopants": {"Na": {"effective_coordination_number": 4.45, "oxygen_bond_angstrom": 2.358, "share_of_its_oxygens_on_Si": 0.5, "share_of_its_oxygens_on_Hf": 0.56}, "Nb": {"effective_coordination_number": 4.94, "oxygen_bond_angstrom": 1.942, "share_of_its_oxygens_on_Si": 0.35, "share_of_its_oxygens_on_Hf": 0.65}}, "Si_O_Si_bridges": 42, "oxygens_on_one_Si": 12, "O_O_bonds": 0}, "structure_from_the_learned_potentials": {"cell_angstrom": [10.5, 10.5, 29.0], "elements": "Si O O O O O O Si O Si O O Si O Si Si O O O O O O O Si O Si Si Si O Si O O Si O Si O O O Si Si O O O O O O Si Si O O O O O O Si Si O O O O O Si Si O O O O Si O Si O Si Hf O O Hf O O Hf Hf Hf O O Hf O O Hf O O O O O O Hf Hf O O Hf O O O O O O O O Hf O O Hf O O Hf Hf O O Hf O O O O O O Hf O Hf O O O Hf O O O Hf Hf Hf Hf O O O O O Hf Hf Na O Nb O Na O O Na O O Nb Nb O Nb O O O O O Na", "tags": "11101010101011101001100101010110001111101001011000011100110100110100000121111222111222112121221211121112111222122122121122212111121221212121222211111111111111111111", "positions_angstrom": [[7.2, 3.185, 13.153], [2.57, 9.725, 11.594], [6.535, 9.26, 13.276], [4.388, 4.452, 6.126], [1.979, 8.01, 15.894], [7.135, 4.186, 6.059], [0.798, 2.662, 9.252], [8.097, 5.47, 6.434], [7.647, 1.956, 12.21], [2.338, 1.19, 5.87], [6.42, 1.33, 9.873], [5.652, 2.505, 7.503], [5.681, 7.351, 9.685], [7.092, 6.589, 9.818], [5.551, 5.99, 16.534], [0.326, 8.301, 8.495], [8.147, 7.768, 11.894], [5.387, 7.601, 8.103], [7.51, 8.94, 7.037], [7.903, 10.141, 11.173], [2.371, 7.055, 11.587], [2.685, 3.723, 7.838], [7.8, 0.941, 7.627], [10.497, 2.184, 10.527], [9.202, 10.196, 5.481], [7.764, 1.186, 10.812], [0.176, 9.542, 5.813], [9.035, 4.55, 11.471], [9.549, 5.746, 5.733], [1.928, 0.553, 12.305], [9.746, 5.962, 11.164], [5.148, 8.707, 5.841], [6.307, 1.23, 8.275], [0.181, 9.492, 7.427], [1.705, 8.424, 11.098], [8.261, 9.085, 15.454], [9.553, 8.086, 9.505], [4.48, 6.474, 10.264], [7.364, 5.156, 9.134], [5.132, 10.328, 6.098], [5.664, 3.461, 12.818], [1.743, 5.409, 5.898], [5.978, 4.854, 8.34], [8.195, 4.447, 12.869], [0.517, 6.892, 7.705], [3.259, 1.776, 9.664], [3.541, 5.961, 11.459], [0.481, 6.482, 6.131], [0.49, 7.967, 5.345], [2.345, 2.781, 5.412], [3.814, 0.568, 5.552], [5.852, 8.648, 10.684], [1.614, 8.542, 9.48], [9.075, 1.608, 10.013], [2.765, 4.144, 6.268], [6.256, 7.944, 6.773], [7.92, 4.199, 10.305], [4.17, 5.727, 12.952], [8.501, 5.274, 8.009], [2.811, 1.884, 12.647], [6.557, 0.323, 5.435], [7.849, 10.387, 6.366], [7.051, 8.944, 11.813], [0.225, 8.384, 11.763], [1.267, 0.123, 5.24], [10.194, 3.441, 11.51], [5.297, 0.058, 7.723], [2.272, 2.344, 8.583], [1.971, 1.234, 7.454], [5.749, 4.013, 6.949], [7.004, 6.656, 6.154], [9.498, 7.559, 11.053], [9.765, 2.285, 23.324], [4.374, 0.427, 19.611], [1.845, 2.097, 18.148], [0.488, 5.644, 19.544], [9.764, 0.706, 19.658], [3.367, 4.034, 23.751], [1.924, 7.533, 22.229], [4.515, 5.782, 23.317], [5.618, 2.413, 19.462], [3.108, 4.398, 11.221], [1.419, 6.03, 17.873], [9.763, 5.784, 23.333], [5.765, 5.783, 21.732], [5.807, 0.532, 23.698], [0.577, 2.311, 19.663], [6.075, 0.452, 15.663], [8.615, 7.536, 23.76], [4.203, 7.549, 19.39], [8.618, 0.541, 23.759], [9.451, 8.992, 18.434], [8.616, 4.033, 23.754], [4.514, 9.28, 23.323], [0.424, 9.43, 19.654], [0.514, 9.278, 21.748], [9.822, 3.656, 18.961], [9.038, 2.835, 15.914], [8.783, 4.636, 16.584], [0.558, 4.036, 23.697], [6.696, 7.525, 20.168], [6.95, 2.721, 17.842], [0.199, 2.498, 14.992], [3.042, 9.281, 21.935], [1.598, 4.037, 20.182], [9.154, 6.173, 19.066], [5.332, 5.86, 19.734], [8.294, 2.286, 21.935], [0.558, 0.535, 23.698], [7.18, 7.535, 22.226], [7.413, 2.707, 14.705], [3.367, 7.533, 23.75], [9.766, 9.284, 23.335], [8.114, 4.606, 18.473], [8.293, 9.287, 21.948], [3.039, 5.783, 21.934], [8.269, 0.085, 18.351], [0.521, 2.284, 21.742], [1.418, 7.54, 19.989], [6.958, 0.509, 19.979], [0.513, 5.788, 21.746], [3.046, 2.282, 21.941], [5.808, 4.04, 23.698], [5.614, 2.453, 16.092], [3.367, 0.531, 23.754], [5.648, 9.17, 19.552], [1.795, 0.534, 20.11], [6.701, 9.363, 17.91], [6.986, 4.071, 20.113], [7.181, 0.536, 22.231], [1.792, 9.476, 18.187], [8.292, 5.786, 21.945], [5.807, 7.529, 23.694], [2.674, 7.522, 17.956], [7.178, 4.036, 22.226], [2.113, 2.072, 14.717], [4.514, 2.283, 23.33], [4.33, 8.98, 14.44], [5.768, 2.289, 21.747], [6.395, 5.827, 17.982], [0.557, 7.535, 23.707], [5.768, 9.279, 21.741], [1.929, 4.032, 22.225], [1.93, 0.532, 22.227], [2.802, 6.111, 14.912], [1.625, 0.129, 13.881], [3.773, 3.76, 12.929], [6.209, 7.26, 15.751], [4.24, 10.428, 10.006], [2.534, 0.762, 16.201], [3.991, 9.381, 17.217], [8.88, 7.325, 16.964], [4.121, 2.493, 14.778], [5.601, 4.519, 15.883], [3.053, 9.462, 15.56], [6.497, 9.171, 15.23], [9.037, 1.125, 16.85], [2.989, 0.635, 18.28], [4.026, 6.386, 16.928], [4.508, 4.059, 19.571], [0.642, 0.998, 11.451], [2.337, 4.066, 14.074], [4.494, 1.928, 17.69], [10.053, 10.304, 15.038]]}, "structure_after_r2SCAN": {"cell_angstrom": [10.5, 10.5, 29.0], "elements": "Si O O O O O O Si O Si O O Si O Si Si O O O O O O O Si O Si Si Si O Si O O Si O Si O O O Si Si O O O O O O Si Si O O O O O O Si Si O O O O O Si Si O O O O Si O Si O Si Hf O O Hf O O Hf Hf Hf O O Hf O O Hf O O O O O O Hf Hf O O Hf O O O O O O O O Hf O O Hf O O Hf Hf O O Hf O O O O O O Hf O Hf O O O Hf O O O Hf Hf Hf Hf O O O O O Hf Hf Na O Nb O Na O O Na O O Nb Nb O Nb O O O O O Na", "tags": "11101010101011101001100101010110001111101001011000011100110100110100000121111222111222112121221211121112111222122122121122212111121221212121222211111111111111111111", "positions_angstrom": [[6.972, 3.325, 13.062], [2.493, 9.97, 11.556], [6.31, 9.447, 13.149], [4.388, 4.452, 6.126], [1.527, 8.481, 15.829], [7.135, 4.186, 6.059], [0.771, 2.68, 9.2], [8.097, 5.47, 6.434], [7.462, 2.054, 12.203], [2.338, 1.19, 5.87], [6.358, 1.36, 9.866], [5.652, 2.505, 7.503], [5.681, 7.419, 9.682], [7.082, 6.642, 9.802], [5.063, 6.322, 16.478], [0.326, 8.301, 8.495], [8.077, 7.903, 11.893], [5.387, 7.601, 8.103], [7.51, 8.94, 7.037], [7.919, 10.264, 11.172], [2.383, 7.342, 11.658], [2.685, 3.723, 7.838], [7.8, 0.941, 7.627], [10.419, 2.296, 10.472], [9.202, 10.196, 5.481], [7.695, 1.298, 10.813], [0.176, 9.542, 5.813], [8.993, 4.646, 11.515], [9.549, 5.746, 5.733], [1.838, 0.819, 12.222], [9.693, 6.077, 11.286], [5.148, 8.707, 5.841], [6.307, 1.23, 8.275], [0.181, 9.492, 7.427], [1.642, 8.645, 11.111], [7.837, 9.398, 15.536], [9.544, 8.091, 9.5], [4.462, 6.6, 10.303], [7.351, 5.202, 9.133], [5.132, 10.328, 6.098], [5.499, 3.709, 12.603], [1.743, 5.409, 5.898], [5.978, 4.854, 8.34], [8.132, 4.48, 12.901], [0.517, 6.892, 7.705], [3.226, 1.797, 9.694], [3.477, 6.186, 11.495], [0.481, 6.482, 6.131], [0.49, 7.967, 5.345], [2.345, 2.781, 5.412], [3.814, 0.568, 5.552], [5.864, 8.771, 10.589], [1.588, 8.628, 9.484], [8.958, 1.799, 9.985], [2.765, 4.144, 6.268], [6.256, 7.944, 6.773], [7.881, 4.298, 10.351], [4.091, 5.953, 12.992], [8.501, 5.274, 8.009], [2.501, 2.275, 12.534], [6.557, 0.323, 5.435], [7.849, 10.387, 6.366], [7.0, 9.091, 11.765], [0.159, 8.541, 11.758], [1.267, 0.123, 5.24], [10.171, 3.56, 11.463], [5.297, 0.058, 7.723], [2.272, 2.344, 8.583], [1.971, 1.234, 7.454], [5.749, 4.013, 6.949], [7.004, 6.656, 6.154], [9.451, 7.668, 11.081], [9.164, 2.759, 23.308], [3.803, 0.893, 19.584], [1.303, 2.52, 18.069], [-0.076, 6.108, 19.521], [9.208, 1.235, 19.688], [2.766, 4.508, 23.735], [1.324, 8.006, 22.213], [3.914, 6.256, 23.301], [5.04, 2.807, 19.467], [2.931, 4.671, 11.277], [0.952, 6.456, 17.891], [9.162, 6.258, 23.317], [5.164, 6.257, 21.716], [5.206, 1.006, 23.682], [0.099, 2.787, 19.652], [5.641, 0.698, 15.641], [8.014, 8.009, 23.744], [3.688, 7.961, 19.334], [8.018, 1.015, 23.743], [8.886, 9.608, 18.386], [8.015, 4.507, 23.738], [3.913, 9.754, 23.307], [-0.148, 9.91, 19.63], [-0.086, 9.751, 21.732], [9.261, 4.129, 19.179], [8.74, 3.054, 15.658], [8.384, 4.69, 16.563], [-0.043, 4.51, 23.681], [6.168, 7.984, 20.126], [6.502, 2.856, 17.939], [-0.094, 2.861, 14.709], [2.442, 9.755, 21.919], [1.087, 4.514, 20.159], [8.602, 6.565, 18.899], [4.835, 6.241, 19.692], [7.693, 2.759, 21.919], [-0.042, 1.008, 23.681], [6.579, 8.008, 22.21], [6.987, 2.911, 14.64], [2.766, 8.006, 23.734], [9.165, 9.758, 23.318], [7.634, 4.918, 18.386], [7.692, 9.76, 21.932], [2.438, 6.257, 21.918], [7.68, 0.774, 18.403], [-0.08, 2.757, 21.726], [0.816, 8.026, 19.974], [6.36, 1.023, 20.052], [-0.088, 6.261, 21.73], [2.444, 2.755, 21.925], [5.207, 4.513, 23.682], [5.229, 2.713, 16.074], [2.766, 1.004, 23.738], [5.073, 9.617, 19.567], [1.249, 0.973, 20.069], [6.214, 9.9, 18.023], [6.417, 4.541, 20.057], [6.58, 1.009, 22.215], [1.186, 9.914, 18.103], [7.691, 6.259, 21.928], [5.206, 8.003, 23.677], [2.186, 7.955, 17.895], [6.577, 4.51, 22.21], [1.785, 2.409, 14.614], [3.913, 2.756, 23.314], [3.992, 9.229, 14.435], [5.167, 2.763, 21.731], [5.909, 6.19, 17.927], [-0.044, 8.009, 23.691], [5.167, 9.752, 21.724], [1.328, 4.506, 22.209], [1.329, 1.005, 22.211], [2.349, 6.534, 14.806], [1.614, 0.396, 13.819], [3.63, 4.025, 12.987], [5.79, 7.584, 15.74], [4.177, 10.425, 9.943], [2.084, 1.156, 16.156], [3.464, 9.825, 17.223], [7.475, 8.051, 17.658], [3.921, 2.642, 14.591], [5.143, 4.811, 15.886], [2.682, 9.863, 15.444], [6.134, 9.458, 15.091], [8.71, 1.543, 16.837], [2.44, 1.054, 18.218], [3.547, 6.781, 16.852], [3.957, 4.487, 19.51], [0.486, 1.078, 11.395], [2.223, 4.387, 14.18], [3.988, 2.331, 17.614], [9.881, 10.007, 16.231]]}, "run_times": ["melt and quench of 2 cells with the learned potential PET-MAD, 64 runs (164 atoms): 2,143 to 8,063 s each on 4 vCPUs (AMD EPYC, Intel Xeon).", "r²SCAN relaxation, 127 runs (164 atoms): 98 to 1,112 s each on 16 vCPUs (AMD EPYC, Intel Xeon).", "HSE06 single point, 3 runs (164 atoms): 463 to 929 s each on 16 vCPUs (AMD EPYC, Intel Xeon)."]}